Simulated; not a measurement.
{"material": "amorphous Ti₇₆Zn₁₇Ta₇ oxide", "nominal_atomic_percent": {"O": 65.1, "Ta": 2.44, "Ti": 26.53, "Zn": 5.93}, "how_its_cells_were_made": "The learned potential PET-MAD-S 1.6 cooled 6 melts of about 98 atoms (starting temperature 2700 to 3200 K) at 60 to 71 K/ps, with its pressure corrected to DFT's, to 45% of their starting temperature, and then to 300 K in a few ps. VASP, in r²SCAN+rVV10 without spin, then relaxed each glass's atoms and volume at 0 K. Springs kept the hot anions from pairing. So fast a quench leaves more disorder than a real glass has, and the composition may really crystallise or unmix.", "cell": "Number 2 of 6. One cell's values scatter about the glass's.", "atoms_in_the_cell": {"O": 63, "Ta": 2, "Ti": 26, "Zn": 6}, "structure": {"method": "A learned potential's quench, last relaxed in r²SCAN+rVV10 by our DFT code.", "cubic_cell_side_angstrom": 10.278, "positions_angstrom": {"O": [[9.82, 7.82, 0.18], [3.97, 2.34, 4.94], [2.47, 1.12, 2.26], [1.48, 5.74, 0.81], [1.77, 3.1, 8.23], [8.33, 0.77, 5.97], [1.0, 7.42, 5.19], [7.7, 6.03, 3.44], [4.72, 8.78, 0.76], [0.54, 3.21, 1.89], [8.26, 4.1, 7.82], [2.19, 5.3, 3.49], [9.1, 3.15, 5.75], [2.3, 8.54, 10.28], [6.76, 5.19, 0.39], [2.99, 9.53, 5.48], [5.87, 5.16, 8.16], [8.72, 9.81, 9.13], [0.08, 7.01, 2.64], [0.74, 1.15, 10.07], [9.06, 5.25, 1.26], [7.57, 3.02, 3.43], [7.06, 1.58, 8.53], [5.22, 2.97, 10.17], [5.27, 9.94, 8.52], [8.32, 6.29, 8.95], [7.81, 7.94, 7.32], [6.32, 0.62, 0.74], [4.02, 5.16, 1.05], [3.61, 0.6, 0.02], [2.61, 2.94, 0.2], [6.61, 4.67, 5.25], [5.8, 6.78, 6.24], [4.38, 9.74, 3.0], [5.64, 6.88, 2.21], [9.98, 4.95, 3.96], [6.26, 2.35, 5.95], [10.26, 1.18, 3.66], [0.41, 7.86, 7.88], [7.12, 0.15, 3.07], [8.67, 6.02, 5.8], [3.43, 5.12, 8.83], [0.09, 4.47, 9.2], [5.43, 2.3, 2.58], [0.97, 4.99, 6.42], [9.6, 1.94, 7.97], [2.86, 7.11, 6.75], [7.65, 8.23, 1.48], [8.27, 2.79, 0.19], [4.64, 7.51, 8.56], [2.78, 7.74, 2.27], [5.6, 9.77, 5.83], [4.05, 7.03, 4.36], [0.41, 9.95, 6.08], [9.04, 0.77, 1.4], [2.44, 9.91, 8.13], [6.27, 8.25, 4.03], [4.9, 4.86, 3.55], [3.63, 4.82, 6.09], [0.98, 9.49, 1.91], [3.98, 1.88, 7.99], [1.13, 2.4, 6.03], [8.97, 8.65, 4.17]], "Ta": [[5.5, 3.19, 4.28], [1.66, 8.79, 6.74]], "Ti": [[7.29, 1.58, 2.0], [0.65, 1.36, 1.97], [5.11, 4.71, 9.92], [0.46, 4.97, 2.28], [8.58, 4.49, 9.84], [0.07, 3.64, 7.35], [2.37, 1.44, 9.09], [4.41, 8.88, 4.61], [10.12, 1.29, 5.44], [5.53, 1.24, 9.43], [3.89, 8.91, 9.38], [5.94, 6.34, 4.34], [1.97, 4.42, 9.72], [7.49, 5.97, 7.26], [3.61, 6.14, 2.55], [1.03, 7.65, 1.09], [6.01, 8.93, 2.11], [9.13, 8.06, 8.72], [4.34, 6.01, 7.35], [2.15, 5.87, 5.4], [9.16, 1.18, 9.64], [7.76, 2.24, 6.98], [2.92, 9.62, 1.67], [7.46, 6.39, 1.65], [8.36, 4.32, 4.52], [9.64, 7.04, 4.41]], "Zn": [[9.2, 9.27, 2.3], [6.07, 8.63, 7.38], [4.71, 1.04, 6.43], [3.87, 2.32, 1.52], [2.91, 3.03, 6.49], [7.46, 9.67, 4.95]]}}, "density": {"method": "The volume that VASP's r²SCAN+rVV10 gave after the learned potential's quench.", "known_error": "It was 4% from the measured density (root mean square) in 45 oxide glasses and dense films.", "g_per_cm3": 4.6}, "thermal_conductivity": {"method": "Calculated by the harmonic theory of Allen and Feldman, in r²SCAN+rVV10 without spin, by our plane-wave PAW DFT code. That relaxed the cell's atoms again at its volume, to 0.003 eV/Å, and found its force constants by perturbation theory, at 500 eV and Γ. They were interpolated to 4×4×4 wavevectors, with the long-ranged forces of the Born charges. A mode's diffusivity sums its couplings to the others by the heat flux, and we gave that sum's delta function a Gaussian's standard deviation of 1.2 meV, which is four spacings of the lower half of the modes. The modes have Bose–Einstein statistics, and the structure is frozen at every temperature. Anharmonicity, the long free paths of sound waves, any electrons' heat and a film's interfaces are left out.", "known_error": "It usually reads low, and it failed its check on films. For about 55 bulk oxide glasses at room temperature, it gave a median 0.8 of the measured value, and 0.65 to 1.1 for eight in ten. About a quarter of those were measured as diffusivities, which we multiplied by our own heat capacities. For 19 oxide and nitride films the median was 0.8 too, but that range was 0.5 to 1.6, and it predicted the changes between one laboratory's films no better than assuming none. In–Zn and In–Ga–Zn oxides read 0.45 to 0.75, and no oxide of Hf or Zr could be checked. Other temperatures are nearly unchecked, and the cold values can be much lower still, as Si₃N₄'s was at 100 K.", "at_300_k_w_per_m_k": 1.2, "along_x_y_and_z_at_300_k_w_per_m_k": [1.2, 1.16, 1.24], "by_temperature_w_per_m_k": {"100 K": 0.527, "150 K": 0.783, "200 K": 0.971, "250 K": 1.11, "300 K": 1.2, "400 K": 1.32, "500 K": 1.39, "600 K": 1.43}}, "dielectric_response": {"method": "Perturbation theory in r²SCAN+rVV10 by our DFT code, on a shifted 2×2×2 mesh, with the ions' part from the harmonic modes at Γ. One soft mode can dominate that part in a cell.", "known_error": "These weren't themselves checked against measurements. In 356 oxide cells both constants were a median 2% above those of a method in VASP, whose static constant erred by about 25% against measured oxides. That one was 1.6 to 1.8 times too high for five of nine films with much La or Zr, and only 0.4 to 0.6 of the four highest measured constants, those of Nb₂O₅, SrTa₂O₆, LaLuO₃ and a bismuth borate.", "electronic_dielectric_constant": 5.57, "static_dielectric_constant": 40.0, "mean_born_charges_e": {"O": -2.68, "Ta": 6.64, "Ti": 5.41, "Zn": 2.48}}, "run_times": ["r²SCAN+rVV10 relaxation, perturbation theory with a field and Allen–Feldman sums in our DFT code (97 atoms): 519 s on 16 vCPUs (AMD EPYC)."]}